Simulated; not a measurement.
{"formula": "Ti2PtGa", "space_group": "P4/mmm", "property": "relaxed structure and formation energy", "method": {"name": "r²SCAN", "program": "dft", "known_error": "On alloys and other crystals with few anions or none in our tests, it missed measured formation enthalpies by 0.05 eV per atom and volumes by 1.5% on average. Its competing phases and elements may have used any of our builds. Put on one zero, their energies agreed within 0.13 meV per atom in nine of ten, but about one magnetic run in fifty ended in another state."}, "notes": ["A learned potential took the relaxation's first steps, and DFT finished it. No distortion of lower symmetry was looked for, except any that an order of spins or orbitals brings, so the crystal may be unstable against one.", "The values with spin–orbit coupling rest on a further run, with no atom moved and the spins started along c. All the others leave it out.", "The hull is built from a list of measured and predicted phases of these elements, in the same method. Most of those were relaxed by a learned potential and then loosely by DFT, which in a few left the potential's cell as it was.", "In our tests the cohesive energies of 22 transition metals missed by 0.4 eV per atom on average, and a compound carries its elements' errors in proportion.", "The states at the Fermi level are averaged over about 0.1 eV.", "The formation energy is relative to ω-Ti (lower in r²SCAN than its usual form), fcc Pt and α-Ga.", "r²SCAN can give a metal moments that are too large, or that the real one lacks, and can choose the wrong order."], "structure": {"cell": {"a": 3.365, "c": 5.581}, "sites": [["Ti", "2g", 0, 0, 0.247], ["Pt", "1c", 0.5, 0.5, 0], ["Ga", "1d", 0.5, 0.5, 0.5]], "relaxed_in": "r²SCAN", "before_relaxation": {"source": "a calculated one from the Alexandria database", "space_group": "P4/mmm", "cell": {"a": 3.367, "c": 5.616}, "sites": [["Ti", "2g", 0, 0, 0.2511], ["Pt", "1c", 0.5, 0.5, 0], ["Ga", "1d", 0.5, 0.5, 0.5]]}}, "values": {"formation_energy_eV_per_atom": -0.673, "energy_above_hull_meV_per_atom": 109, "cohesive_energy_eV_per_atom": 5.15, "band_gap_eV": 0.0, "states_at_fermi_level_per_eV_per_atom": 0.73, "unenhanced_sommerfeld_coefficient_mJ_per_K2_per_mol_of_atoms": 1.72, "density_g_per_cm3": 9.47, "volume_Å3_per_atom": 15.8, "magnetic_order": "antiferromagnetic", "kind_of_order_is_decided_in_this_method": true, "net_moment_μB_per_formula_unit": 0.0, "formation_energy_with_spin_orbit_eV_per_atom": -0.669, "band_gap_with_spin_orbit_eV": 0.0, "states_at_fermi_level_with_spin_orbit_per_eV_per_atom": 0.79, "dimensions_of_bonding": 3, "is_polar": false, "nearest_neighbours_Å": {"Ti–Pt": 2.75, "Ti–Ga": 2.77}, "neighbours": {"Ti": "4 Pt at 2.75 Å, 6 Ti (1 at 2.76, 1 at 2.82 and 4 at 3.37 Å) and 4 Ga at 2.77 Å", "Pt": "8 Ti at 2.75 Å and 2 Ga at 2.79 Å", "Ga": "8 Ti at 2.77 Å and 2 Pt at 2.79 Å"}, "shortest_distances_of_other_pairs_Å": {"Pt–Pt": 3.37, "Ga–Ga": 3.37}, "lowest_mixture_of_other_formulas": [{"formula": "TiPtGa", "space_group": "P-62c", "share_of_atoms": 0.429, "formation_energy_eV_per_atom": -0.909, "structure_is_by_analogy": true}, {"formula": "Ti5Ga3", "space_group": "I4/mcm", "share_of_atoms": 0.286, "formation_energy_eV_per_atom": -0.507, "structure_is_from": "the Materials Project"}, {"formula": "Ti5Pt3", "space_group": "P-4m2", "share_of_atoms": 0.286, "formation_energy_eV_per_atom": -0.866, "structure_is_by_analogy": true}], "energy_above_that_mixture_meV_per_atom": 109}, "notes_on_the_results": {"notes": ["Another structure of this formula, one from Alexandria in space group P4/mmm too but with its atoms arranged differently, lies 98 meV per atom below the crystal. That structure has a formation energy of −0.771 eV per atom and 15.5 Å³ per atom, and is listed with 4 atoms in its primitive cell. On its own mesh of k-points, that structure's gap is zero in r²SCAN."]}, "run_times": {"relaxation_and_ground_state": ["The learned potential PET-MAD, first guess at the structure, which DFT may not use (4 atoms): 8 s on 4 vCPUs (AMD EPYC).", "r²SCAN single point, 12 runs: from 7 s (4 atoms, 128 k-points, spin-polarised) to 28 s (8 atoms, 256 k-points, spin-polarised, light settings) on 4 vCPUs (Intel Xeon), summing to 3.2 min.", "r²SCAN single point (8 atoms, 1,600 k-points, spin-polarised): 17 s on 16 vCPUs (Intel Xeon).", "r²SCAN relaxation, 3 runs (4 atoms, 576 k-points): from 13 s (spin-polarised, 6 steps) to 20 s (5 steps) on 4 vCPUs (Intel Xeon), summing to 49 s.", "r²SCAN relaxation, 3 runs: from 8 s (4 atoms, 3,200 k-points, 6 steps) to 26 s (8 atoms, 1,600 k-points, spin-polarised, 5 steps) on 16 vCPUs (Intel Xeon), summing to 52 s.", "r²SCAN single point with band energies (8 atoms, 1,600 k-points, bands at 153 k-points, spin-polarised): 23 s on 16 vCPUs (Intel Xeon).", "r²SCAN single point with density of states (8 atoms, 147 k-points, 1,176-point k-mesh for the density of states, spin-polarised): 14 s on 16 vCPUs (Intel Xeon).", "r²SCAN+SOC single point with density of states (8 atoms, 147 k-points, 1,176-point k-mesh for the density of states): 30 s on 16 vCPUs (Intel Xeon).", "Together these used 53 vCPU-minutes."]}}